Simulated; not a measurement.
{"formula": "BaGa2Se4", "space_group": "Cccm", "property": "point defect", "of": {"defect": "N on Se's site", "site": ["Se", "8l", 0.2405, 0.9131, 0]}, "method": {"name": "r²SCAN+rVV10 supercell at one k-point, searched from several starting structures in PBEsol, corrected for its size, and set against HSE06's band edges", "program": "VASP 6.6.1, with our DFT code for the band edges and the permittivity, and pydefect 0.10.1 for the correction", "known_error": "Twenty-four acceptors' levels were 0.26 eV from measured ones on average, and mostly too deep; formation energies were 0.5 eV off for Schottky and Frenkel pairs, nearly all in halides, and a like calculation of neutral oxygen vacancies was 0.8 eV off."}, "notes": ["Charges from +1 to −1 were calculated, in a supercell of 56 atoms whose images lie 12.5 Å apart. There, at one mean-value k-point, away from Γ, VASP relaxed twelve defect structures with PBEsol, and then, with r²SCAN+rVV10, the best at each charge that the defect held. A relaxation stops, often at its first step in the second functional, once it is predicted to gain under 4 meV more in the first or 8 meV in the second, and that gain is counted. One that runs out of steps may have up to 50 meV left. The size correction (after Kumagai and Oba) uses a static permittivity of 8.0 to 10.9 by axis. Of two sites it is on the one that is lowest at a charge of −1, by 0.19 eV in PBEsol. Its other charges were started only there, and on another site its levels may differ.", "N₂ is taken as no richer than at 1000 K and 1 bar, and all else is at 0 K.", "The remaining notes are on the crystal's structure and ground state.", "The gap in r²SCAN+rVV10 is typically 20 to 30% too narrow, by our tests."], "values": {"host_band_gap_eV": 2.81, "stable_charges": [1, 0, -1], "transition_levels": [{"charges": "+1/0", "above_valence_band_eV": 0.1, "below_conduction_band_eV": 2.71}, {"charges": "0/-1", "above_valence_band_eV": 0.89, "below_conduction_band_eV": 1.92}], "formation_energy_with_fermi_level_at_valence_band_top_eV": {"+1": 3.0, "0": 3.1, "-1": 3.99}, "formation_energy_with_fermi_level_in_mid_gap_eV": 2.59, "growth_for_these_energies": {"favours_the_defect": "most", "chemical_potentials_from_elements_at_0_K_eV": {"N": -1.03, "Se": -1.09}, "in_equilibrium_with": ["N₂ gas at 1000 K and 1 bar", "solid Ba₂Ga₂Se₅ (structure by analogy)", "solid GaN from the Materials Project"]}, "unpaired_electrons": {"+1": 2, "0": 1, "-1": 0}, "capture_of_a_carrier": {"charge_before": 0, "captures": "electron", "zero_phonon_line_eV": 1.92, "relaxation_energy_eV": 0.85, "mean_phonon_energy_meV": 22, "huang_rhys_factor": 37.8, "classical_barrier_to_nonradiative_capture_eV": 0.34, "emission_peak_if_radiative_eV": 1.07, "emission_width_at_300_K_eV": 0.51}}, "structure": {"cell": {"a": 6.269, "b": 11.285, "c": 11.334}, "sites": [["Ba", "4a", 0, 0, 0.25], ["Ga", "8l", 0.0007, 0.2573, 0], ["Se", "8k", 0.25, 0.25, 0.163], ["Se", "8l", 0.2405, 0.9131, 0]], "relaxed_in": "r²SCAN+rVV10", "starting_structure": "a calculated one from the Materials Project"}, "ground_state": {"method": "r²SCAN+rVV10", "program": "our DFT code", "energy_above_hull_meV_per_atom": 0, "magnetic_order": "none"}, "notes_on_the_results": {"notes": ["Aligned by the mean electrostatic potential, HSE06's valence-band top lies 0.29 eV below r²SCAN+rVV10's, and its conduction-band bottom 0.33 eV above r²SCAN+rVV10's, whose gap is 2.19 eV with the supercell's settings. Unless it is said below, a deep level stays put while those edges move, so its depth changes by that edge's shift.", "At a charge of −1, it has 2 Ga at 1.89 to 1.92 Å and 2 Ba at 2.82 Å, where Se had 2 Ga at 2.40 to 2.45 Å and 2 Ba at 3.36 Å, and lies 0.5 Å off the site. At a charge of 0, with one unpaired electron and 80% of the atoms' spin on one N, it has 2 Ga at 1.94 Å and 1 Ba at 2.90 Å, where Se had 2 Ga at 2.40 to 2.45 Å and 2 Ba at 3.36 Å (of which 1 Ba is now 3.82 Å away), and lies 0.7 Å off the site. At a charge of +1, with two unpaired electrons and 63% of the atoms' spin on one N, it has 2 Ga at 1.92 to 1.95 Å and 1 Ba at 3.31 Å, where Se had 2 Ga at 2.40 to 2.45 Å and 2 Ba at 3.36 Å (of which 1 Ba is now 3.70 Å away), and lies 0.8 Å off the site.", "At a charge of 0 the defect can capture an electron from the conduction-band bottom, which frees 1.92 eV. The atoms then move, by 8.9 amu^½ Å in mass-weighted distance, and give 0.85 eV to phonons, so the emission peaks at 1.07 eV. Of that relaxation, 0.16 eV is the correction for the cell's size, mostly for the ions' polarisation beyond it. The motion and its forces are only those within the cell. By the forces that set off that motion, the phonons' mean energy is 22 meV, and so the Huang–Rhys factor is 38. That makes the band 0.33 eV wide at half its height in the cold, and 0.51 eV at 300 K. The two states' parabolas cross 0.34 eV up, which is the classical barrier to capture without light. Any error in HSE06's gap passes into these energies. Stiff modes rule the phonons' mean energy, so the Huang–Rhys factor is a lower bound. In our tests in GaN, this method's emission peaks were 0.15 to 0.9 eV too low.", "The level (+1/0) lies inside r²SCAN's own valence band, and would leave the gap if it moved with that edge to HSE06's. The level (+1/0) lies so near the valence-band top that the charge +1 may not be stable. Each charge's spin was chosen at a k-point that splits degenerate levels, and in PBEsol unless another came close there, so a higher one may be the true one. Only the nearest neighbours are listed, so longer bonds may be left out. HSE06 often makes so wide a gap too narrow, by a few tenths of an eV or, in the widest, by over 2 eV, so levels may lie further from one edge or both than is given, and one just inside the true gap may be missed. The edges' error also passes into the formation energies of charged states, and of those with a shallow or localised carrier."]}, "run_times": {"this_property": ["Our DFT code, r²SCAN single point, 2 runs (14 atoms): 8 s (24 k-points) and 24 s (108 k-points) on 4 vCPUs.", "Our DFT code, r²SCAN single point with band energies, 3 runs (14 atoms, 24 k-points): from 9 s (bands at 6 k-points) to 20 s (bands at 50 k-points) on 4 vCPUs, summing to 45 s.", "Our DFT code, HSE06 single point with band energies (14 atoms, 24 k-points, bands at 2 k-points): 2.6 min on 16 vCPUs (Intel Xeon).", "Our DFT code, r²SCAN single point with band energies (14 atoms, 75 k-points, bands at 4 k-points): 24 s on 4 vCPUs (Intel Xeon).", "Our DFT code, r²SCAN DFPT Γ-point phonons, permittivity and Born charges with their ground state (14 atoms, 48 k-points, further k-points of its own for the field's response): 2.1 min on 16 vCPUs (Intel Xeon).", "pydefect, finite-size charge corrections, 13 runs: 2 to 3 s each on 4 vCPUs, summing to 33 s.", "Its runs, timed or not, include those on the perfect crystal, and any on an element, but not those behind its hull of competing phases."]}}